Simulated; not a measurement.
{"formula": "AgCu4(PO4)3", "space_group": "C2/c", "property": "refractive index and optical absorption", "method": {"name": "r²SCAN by independent particles, moved to HSE06's gap, without excitons, local fields, phonons or spin–orbit coupling", "program": "dft", "known_error": "We have no test on magnets, and in our tests on 54 other crystals with direct gaps over 1.2 eV, it missed the refractive index measured below the gap by 3% on average."}, "notes": ["The onsets share the error of HSE06's gap. In our tests on nine magnetic oxides of copper, HSE06's gap was always wider than the measured one, by 1.4 eV on average.", "The remaining notes are on the crystal's structure and ground state.", "r²SCAN binds monovalent Cu in oxides too weakly against divalent Cu and the metal, by about 0.1 eV for each Cu atom in our test against measurement. So it makes Cu₂O unstable against CuO and Cu, though the real one is stable.", "r²SCAN can choose the wrong magnetic order, or give one to a crystal that really has none."], "caution": "Some of these results are doubtful; see the notes after them.", "values": {"refractive_index_at_long_wavelengths": 1.89, "electronic_permittivity": 3.57, "refractive_index_at_589_nm": 1.96, "refractive_index_at_589_nm_by_polarisation": {"at 5° from c": 1.77, "nearly perpendicular to the bc plane": 2.04, "along b": 2.08}, "birefringence_at_long_wavelengths": 0.245, "birefringence_at_589_nm": 0.309, "abbe_number": 13, "onset_of_direct_absorption_at_1_per_μm_eV": 3.14, "onset_above_band_gap_eV": 0.0, "onset_of_direct_absorption_at_10_per_μm_eV": 3.44, "direct_absorption_at_589_nm_per_μm": 0, "efficiency_of_an_ideal_solar_cell_0.5_μm_thick_by_direct_absorption_percent": 3.1}, "structure": {"cell": {"a": 12.06, "b": 12.065, "c": 7.193, "beta": 120.03}, "sites": [["Ag", "4e", 0, 0.0166, 0.25], ["Cu", "4e", 0, 0.4941, 0.25], ["Cu", "4e", 0, 0.7377, 0.25], ["Cu", "8f", 0.2253, 0.1623, 0.6512], ["P", "4e", 0, 0.2778, 0.25], ["P", "8f", 0.2326, 0.1138, 0.1152], ["O", "8f", 0.047, 0.2076, 0.4512], ["O", "8f", 0.098, 0.3672, 0.2572], ["O", "8f", 0.1242, 0.389, 0.8371], ["O", "8f", 0.148, 0.1615, 0.8867], ["O", "8f", 0.1859, 0.0039, 0.6181], ["O", "8f", 0.2278, 0.1836, 0.2877]], "relaxed_in": "r²SCAN", "starting_structure": "a guess, made by putting other elements into another crystal's structure, and relaxing or resizing it with learned potentials"}, "ground_state": {"method": "r²SCAN", "program": "dft", "energy_above_hull_meV_per_atom": 10, "magnetic_order": "antiferromagnetic"}, "notes_on_the_results": {"notes": ["Every transition is moved up by 2.06 eV, which makes the least direct gap 3.14 eV, as in HSE06. That is also its band gap.", "The transition across r²SCAN's least direct gap is weak: its Kane energy 2|p|²/m is 0.04 eV, as a mean over polarisations. That is summed over the 3 transitions within about 0.03 eV of the lowest. No transition at that point up to 3.0 eV higher has a mean Kane energy of 1 eV.", "The polarisations' onsets lie close together: their spread, from where one reaches 1 per μm to where all do, is 0.04 eV.", "Up to 10 eV, the mean ε₂, smoothed by 0.1 eV, has peaks of 3.2 at 4.0 eV, 0.99 at 6.3 eV and 1.1 at 8.0 eV.", "Sunlight (AM1.5G) offers 1.2 mA/cm² above the band gap of 3.14 eV, of which a film 500 nm thick on a mirror, with no reflection at its front, absorbs 1.2. With only the radiative loss of a perfect absorber with that gap, a film's efficiency would be 3.1%. That is as uncertain as the absorption near the edge.", "The shift exceeds the gap that it corrects, so the strength of the absorption near the edge is uncertain. Where that absorption is strong, the index is uncertain too, even at long wavelengths. In a magnet one shift for all transitions is crude, and those within an ion's own shell, which colour many such crystals, are missing. Local fields, which are strong in a molecule or a molecular ion, would lower the index most along its bonds, and can halve the birefringence.", "The remaining notes are on the crystal's structure and ground state.", "Without a U, the gap in r²SCAN of a compound with moments on an open d shell can be several times too narrow."]}, "run_times": {"this_property": ["HSE06 single point with band energies (80 atoms, 6 k-points, bands at 2 k-points, spin-polarised): 1.7 min on 32 vCPUs (AMD EPYC).", "r²SCAN single point with independent-particle optics (80 atoms, 48 k-points, 12-point k-mesh for the optics, 572 bands, k·p interpolation between the k-points, spin-polarised): 5.2 min on 16 vCPUs (AMD EPYC).", "r²SCAN single point with independent-particle optics (80 atoms, 48 k-points, 1 k-point for the optics, 97 empty bands, spin-polarised): 3.9 min on 16 vCPUs (AMD EPYC).", "Together these used 3.3 vCPU-hours."]}}